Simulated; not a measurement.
{"film": "TiSi2", "face": "C54-TiSi₂(131)", "precursor": "Ti(N(CH3)2)4", "co_reactants": ["SiH4"], "about": "A calculated cycle of thermal atomic layer deposition (ALD), in growth on one face of the film itself, so it says nothing of nucleation on another material. Its values are calculated, and use a measurement only where they say so. The precursor and the process may never have been tried, and volatility wasn't calculated. * marks an adsorbed species, (g) a gas and (s) a solid. Formulas show which atoms are joined, and no multiple bonds.", "caveat": "In rev-vdW-DF2's tests of this slab with Cl, CO and an adatom, a finer k-mesh than the energies' moved an energy of adsorption by up to 0.01 eV (0.8%), a wider cell (where the site was the same) by 0.008 eV (0.5%), and more held layers by 0.01 eV (0.7%), where the percentages are of those energies' mean size. By rev-vdW-DF2's static energies this ending would take up more Si even at the film's Si-poor limit, so a lone fragment here binds to a face that would probably be partly covered. The film is taken to be this form of the crystal, though it may grow in another, or be amorphous.", "series": ["Thermal ALD on C54-TiSi₂(131) with SiH4, in which the metal's precursor changes", "Thermal ALD on C54-TiSi₂(131) from Ti(N(CH3)2)4, in which the co-reactant changes", "Thermal ALD from Ti(N(CH3)2)4 and SiH4, in which the film or its face changes"], "conditions": "Ti(N(CH3)2)4 at 10 Pa for 2 s, then SiH4 at 100 Pa for 10 s, each followed by 5 s in vacuum.", "method": {"slab": "The slab was cut from the crystal at rev-vdW-DF2's lattice (a = 4.805, b = 8.267, c = 8.541 Å), and is 7.5 Å thick, with its lowest 50% of atoms held and Si and Ti outermost. In rev-vdW-DF2 its surface energy is 10% above that of the lowest face that was tried, (111), at chemical potentials midway between those of the film's equilibria with its two neighbouring solids.", "dft": "Plane-wave PAW DFT in our DFT code. Each adsorbed fragment and each step was calculated alone on a slab about 11 to 14 Å wide. Learned potentials proposed poses and paths, and rev-vdW-DF2 gave the structures and the adsorbates' harmonic vibrations. r²SCAN+rVV10, optB88-vdW and RPBE are single points on those. optB88-vdW is close kin to rev-vdW-DF2, so their agreement shows little. RPBE has no dispersion, and can leave a molecule unbound on those structures, which acts as a false barrier to its landing, so its kinetics means little for bulky precursors.", "network": "The steps were listed by rule: the loss of each ligand, the scissions of small fragments, chosen transfers of H and of ligands, and the ways to volatile products. A step outside that list may be faster. A metal complex or silane that any of our cycles doses is taken only in the pose in which it lands, even where a step makes it on the face. Some have a form that is lower by 0.2 to about 2 eV, so such a step can be far too slow. A larger ligand breaks down only by the one or two routes that a rough search with the learned potential PET-MAD found easiest, and takes H in one order. That choice matters: for one Ru precursor, adding other cycles' carbon fragments cut the growth 7 to 600 times, and the precursor's own deposition thousands of times.", "rates": "Harmonic transition-state theory, on the adsorbates' own modes less a saddle's lowest, with those under 50 cm⁻¹ raised to that, and ideal gases with their full entropy. There's no tunnelling, and equivalent paths count once. Diffusion and a molecule's landing in its adsorbed state are assumed to have no barrier. An atom joins or leaves a solid, with no barrier, as a bare adatom. On a flat face a lone one usually lies well above the solid, so the last ligand may leave more easily at a real step or island. A metal atom can also do so with one of the face's O, as at a kink, and in a further run with one halogen. Either can give etching, which may or may not be real. Where DFT's layers of a compound film's own elements, or of Al or Zn, gather into islands, atoms also pass straight between those and the solids, which can speed etching as well as growth, though a step's values are a lone adatom's. Other atoms first have to leave theirs.", "simulation": "Our own mean-field rate equations, with 15 sites a nm² and nothing fitted to measurements, ran from the clean face for up to 100 cycles. Residues can go on building up for thousands, so even a growth that isn't marked as still changing may later fall, or stop. By-products never return, one with a metal, Si or B but no C or H leaves no faster than its vapour pressure in that functional allows (where it isn't also a reactant, and the calculated solids and 100 Pa of O2 can make it up; RPBE's is often many powers of ten above the others', and can give false etching), and the face keeps its structure. In a cycle, residues stay on top and block the face, and a solid that their chemical potentials favour is only noted. The precursor was also run by itself, on the steps that all its cycles on this face share, and once more with its metal's carbides, nitrides, oxides and phosphides free to grow and one atomic layer of the film within reach. Any carbon of its own can also become graphite, with no barrier, in a third such run, and in no other. In those three its own O, and its N except on a nitride, are crowded as its other fragments are. No other solid has a surface of its own, so the model can miss the growth of an oxide that ends a real window. The cycles ended sooner only where they repeated exactly, or were very slow to integrate. Any others are marked as still changing if their deposit varied by over 5% plus 0.005 atoms a nm² in the last 30, unless they swing. A swing's mean can depend on the time steps. The metal and each calculated compound of the film's two elements can grow, with no barrier to nucleation or to mixing, though a bare metal atom reaches a compound only through its pure solid, and one atomic layer of the earlier film can react in each cycle, or in the whole of a reactant's run by itself. Many windows rest on that depth. Si or B that nothing takes up stays adsorbed, so its dose limits itself by assumption. Bare foreign adatoms that are under 1e-20 a site name no solid, unless the face also holds islands of them, or bare carbon chains.", "crowding": "A fragment's binding weakens as in DFT's layers of it, or of one with the same two or more atoms other than H, and steeply beyond the densest, which a small cell can make too sharp for a large ligand. Any other, and NH3, is raised by the layer's spreading pressure times its van der Waals footprint, and if it's volatile by at most its binding. Any attraction in DFT's layers is left out, unless single atoms gather into islands. A gas with a calculated vapour pressure counts as volatile above 1e-4 Pa, a sharp switch that can itself start or stop the growth. Only this cycle's own layers lend their curves, so another cycle on this face may crowd the same fragment differently. A molecule that may lie on top of the layer takes almost no room, so one that evaporates slowly can pile up past a layer. A metal complex's saddle is raised as its reactants are, and any other by the mean of its two sides. There are no hydrogen bonds between unlike species, so NH3 and H2O are hindered too much. In 5678 of our rev-vdW-DF2 calculations of a fragment or a saddle in a layer of another, made after this rule was chosen, the mean rise was 0.52 eV, and 0.80 eV by this rule, whose mean error was 0.50 eV (77% of the rises' mean size). 40% of those layers were of O, CO, Cl or F, and 75% on pure metals. A full layer can jam, since a step's products need their whole size in it, which can give a false lack of growth. Growth can be very sensitive to those sizes: making one residue 7% smaller cut one cycle's a hundredfold, and giving fragments that differ only in H their own sizes, in place of one, moved some onsets by over 200 K, in several functionals alike. The model also assumes that H crowds only H, that bare metal atoms crowd only each other, that a co-reactant's own O, N, halogen, Si, B, Al or Zn species crowd only each other (but for O beside a halide or oxide precursor), and that all the rest crowd each other. In DFT's layers those groups do crowd each other. The assumption stands in for a real layer's defects and for reactions on top of it, so the groups' amounts can add up to more than a real face holds. One further run has a single group. Where a layer was calculated in two cells, and its lone fragment binds more strongly in the wider one than in the narrower, that gain is left out, as is any smaller repulsion."}, "checks_against_measurements": ["This model missed our pass mark against published processes (70% of each outcome right, and temperatures within 50 K, better than guessing their median and 75% in order). So did an earlier version, whose cases guided its changes. It ran at its own doses, on flat faces, and is fitted to no case, but wasn't built blind to any. Growth counted, self-limited or not, at any temperature that the paper tried, unless one foreign solid stayed favoured. The figures are rev-vdW-DF2's. Its new cases are too few for a pass. Of 6 processes that grew the metal, it grew it in 3, but all of those are just old cases with one more dose. In 6 that grew an oxide or a nitride, it grew no metal, but nothing else either. For 7 precursors, its temperatures of decomposition were a mean 219 K from the published ones (42% of the absolute temperature; +162 K with its sign), or 120 K (23%; +40 K) if their carbon can become graphite, against 85 K for guessing their median. Many of the published ones are only upper bounds, and one is disputed. On the old cases, which are no test of the changes, it grew the metal in 19 of the 24 that did (RPBE in 4, and rev-vdW-DF2 in 2 if every adsorbate crowds every other), and wrongly in 3 of the 11 that didn't. It was off by 78 K (16%; +58 K) in 18 lowest reported temperatures of growth, against 47 K for guessing, and by 267 K (50%; +255 K) in 8 of decomposition, or 126 K (24%; +37 K) with graphite, against 86 K. Temperatures outside 50 to 650 °C count as those ends, and without graphite 9 of the 15 precursors didn't decompose below 650 °C. Most of the processes that grew the metal burn the ligands of Ru, Rh or Ir, and none confirms the model's growth from a chloride, or of a silicide or an aluminide.", "The model also missed our pass mark on published processes for Co, Cu, Ni, Pt, W and four nitrides, with no silicide or aluminide among them. They were listed beforehand, but the model was then changed after runs on closely related cycles, and a few weren't calculated. In rev-vdW-DF2 it grew the metal in 13 of 15 that did (7 if every adsorbate crowds every other, and 4 in RPBE), though two of those were only a Cu precursor's own decomposition. The count stayed at 13 until more of nitrogen's steps were added, which made it 14, but that came after these results had been seen, so the gain is no test. It grew the metal in just 2 of 12 more that had been set aside as poorer tests. It grew a conducting nitride in 2 of 10 that did, and only from 450 °C. Of 28 that gave an oxide, another nitride or nothing, it wrongly grew the conductor in 11 (4 with that crowding), and nothing in 14. With O₂ or O₃ as the only co-reactant, all 12 processes of Co, Cu, Ni and W really gave oxides, but it gave the metal in 7. It was off by a mean 122 K (23% of the absolute temperature; +89 K with its sign) in 11 lowest reported temperatures of growth, most of all on the nitrides, against 79 K for guessing their median. In 11 temperatures of decomposition, many only bounds and none on Cu or Ni, it was off by 264 K (51%; +264 K), or 135 K (26%; +84 K) with graphite, against 66 K. Those figures count as 650 °C the 2 that didn't grow below that, and the 7 that didn't decompose (1 with graphite).", "Against the tabulated enthalpies of 26 whole reactions of 12 precursors (halides, carbonyls and RuO₄), for each molecule of precursor, the mean absolute error was 1.57 eV (47% of the mean size) in rev-vdW-DF2, 1.59 (47%) in r²SCAN+rVV10, 1.94 (57%) in optB88-vdW and 1.76 (52%) in RPBE. Every one was too far uphill in every method, so the methods' spread doesn't show this error. VASP repeated three of them in all but RPBE, and was a further 0.05 to 0.36 eV uphill (2% to 13% of the error). In rev-vdW-DF2, 93 differences between them of over 0.3 eV (5.1 on average) were 15% off, and 95% had the right sign. So rev-vdW-DF2 missed our pass mark (0.5 eV and 15%). For 3 that burn two precursors' ligands, the mean absolute error was 5.53 eV (8.9% of the mean size) in rev-vdW-DF2, 4.46 (7.1%) in r²SCAN+rVV10, 5.67 (9.1%) in optB88-vdW and 4.88 (7.8%) in RPBE. So rev-vdW-DF2 missed our pass mark (the same).", "Against 15 barriers of small molecules on Ru, Rh, Ir and NiAl, derived from measurements (three are those of functionals that match molecular beams, one of them RPBE), the mean absolute error was 0.41 eV (46% of the mean size) in rev-vdW-DF2, 0.50 (55%) in r²SCAN+rVV10, 0.35 (39%) in optB88-vdW and 0.16 (18%) in RPBE. On average rev-vdW-DF2 put the 7 from the gas 0.56 eV (77%) too low, the 5 splittings on the surface 0.29 eV (31%) too low and the 3 recombinations 0.28 eV (22%) too high. In rev-vdW-DF2, 29 differences between them of over 0.2 eV (0.87 on average) were 58% off, and 86% had the right sign. So rev-vdW-DF2 missed our pass mark (0.2 eV and 25%, with differences under 50% off and 85% right in sign). RPBE met it. Trends between faces are barely tested. No measured case had a halogen, a precursor or a large ligand, or was on Mo or a silicide.", "Against 9 binding energies of H, O and small molecules on Ru, Rh and Ir, derived from measurements, the mean absolute error was 0.33 eV (29% of the mean size) in rev-vdW-DF2, 0.49 (43%) in r²SCAN+rVV10, 0.33 (29%) in optB88-vdW and 0.29 (25%) in RPBE. In rev-vdW-DF2, all of them were too strong. RPBE's error is mostly that of NH₃ and two alkanes, which it binds too weakly or not at all. In rev-vdW-DF2, 7 differences between them of over 0.2 eV (0.61 on average) were 25% off, and 100% had the right sign. So rev-vdW-DF2 missed our pass mark (0.2 eV and 25%, with differences under 50% off and 85% right in sign). Trends between faces are barely tested. No measured case had a halogen, a precursor or a large ligand, or was on Mo or a compound."], "this_network": {"fragments": 57, "steps": {"with a saddle": 88, "with no saddle on their lowest proposed path": 2, "with an estimated top": 1}, "layers": 16}, "how_steps_are_given": "Each functional's list is the reaction energy and the barrier (electronic, in eV), and log10 of the rate constant per second at 200, 300 and 400 °C. All are for the bare face, and count from reactants that lie apart, so crowding changes them. A rate is the constant times each reactant's coverage, and a landing's is for one site at its dose's pressure. The bonds and the prefactor are rev-vdW-DF2's, and the prefactor goes with the electronic barrier at 300 °C. The lists of fastest steps rank only scissions, chosen transfers and desorption, and not additions or most other reverse steps, which may be faster.", "cycle": {"simulation": "rev-vdW-DF2's at 400 °C", "outcome": "no growth of TiSi2, with solid SiC favoured", "route": "A closed route for one unit of film, which doesn't run at any useful rate. It's pieced together from the commonest steps in any of that simulation's cycles, with a preference for taking up a co-reactant and for ordinary by-products.", "net": {"reaction": "Ti(N(CH3)2)4(g) + 2 SiH4(g) → TiSi2(s) + 2 HN(CH3)2(g) + 2 CH3NCH2(g) + 4 H2(g)", "electronic energy, and free energy at 200, 300 and 400 °C with each gas at 1 bar, in eV": {"rev-vdW-DF2": [2.11, -1.19, -1.82, -2.46], "r²SCAN+rVV10": [2.49, -0.81, -1.44, -2.08], "optB88-vdW": [2.71, -0.6, -1.23, -1.87], "RPBE": [1.73, -1.58, -2.21, -2.85]}, "agreement": "The functionals agree on the sign at 300 °C, where they differ by up to 0.98 eV, or 59% of its mean size.", "by_other_methods": {"about": "Enthalpy at 298 K, partly from measurement. The gases and the solid's free atoms are in each method, in Gaussians, with rev-vdW-DF2's vibrations. The atoms condense by their elements' measured enthalpies of sublimation (CRC Handbook, 2000), and a compound forms from its elements in rev-vdW-DF2. It has no spin–orbit coupling, whose lowering of a heavy atom would put deposition further downhill. No rate or simulation uses it. Against the tabulated enthalpies of 12 reductions of gaseous halides and oxides by H₂, the mean absolute error was 0.46 eV (20% of the mean size) in ωB97M-V, 0.55 (23%) in ωB97M(2) and 0.35 (15%) in CCSD(T). So ωB97M-V missed our pass mark (0.5 eV and 15%). On the 26 reactions by which the slabs' methods were checked, the mean absolute error was 0.72 eV (21% of the mean size) in ωB97M-V, 0.85 (25%) in ωB97M(2) and 0.32 (9.4%) in CCSD(T). On the 3 that burn ligands, the mean absolute error was 1.68 eV (2.7% of the mean size) in ωB97M-V, 1.68 (2.7%) in ωB97M(2) and 0.32 (2.1%) in CCSD(T) (on the 1 that gave a value). No scored case had Rh or Ir.", "enthalpy_at_25_°C_eV": {"CCSD(T)": 1.67, "ωB97M-V": 1.18, "ωB97M(2)": 1.57}}}, "doses": [{"dose": "Ti(N(CH3)2)4", "sum": "Ti(N(CH3)2)4(g) + 2 Si* → TiSi2(s) + 2 HN(CH3)2(g) + 2 CH3NCH2(g)", "steps": [{"step": "Ti(N(CH3)2)4(g) → Ti(N(CH3)2)4*", "rev-vdW-DF2": [-2.84, 0.0, 3.7, 3.7, 3.7], "r²SCAN+rVV10": [-3.1, 0.0, 3.7, 3.7, 3.7], "optB88-vdW": [-2.9, 0.0, 3.7, 3.7, 3.7], "RPBE": [0.13, 0.13, -10.2, -9.7, -9.3]}, {"step": "Ti(N(CH3)2)4* → Ti(N(CH3)2)3* + N(CH3)2*", "note": "Its lowest proposed path had no saddle. Any further barrier is the height of a pose on that path over the lowest one.", "rev-vdW-DF2": [-1.56, 0.12, 12.7, 12.9, 13.1], "r²SCAN+rVV10": [-1.53, 0.2, 11.9, 12.3, 12.6], "optB88-vdW": [-1.58, 0.03, 13.0, 13.1, 13.1], "RPBE": [-2.05, 0.0, 13.0, 13.1, 13.1], "log10_prefactor": 14.0}, {"step": "Ti(N(CH3)2)3* → Ti(N(CH3)2)2* + N(CH3)2*", "rev-vdW-DF2": [-0.16, 1.09, 0.9, 3.0, 4.4], "r²SCAN+rVV10": [-0.09, 1.2, -0.2, 2.0, 3.6], "optB88-vdW": [-0.15, 1.05, 1.4, 3.4, 4.7], "RPBE": [-0.3, 1.05, 1.3, 3.3, 4.7], "bonds_at_the_saddle": "Ti–N 2.89 Å", "log10_prefactor": 12.5}, {"step": "Ti(N(CH3)2)2* → Ti(CH3NCH2)(N(CH3)2)* + H*", "rev-vdW-DF2": [0.17, 0.48, 8.2, 8.8, 9.3], "r²SCAN+rVV10": [0.2, 0.53, 7.6, 8.3, 8.9], "optB88-vdW": [0.17, 0.55, 7.4, 8.2, 8.8], "RPBE": [0.21, 0.66, 6.2, 7.2, 7.9], "bonds_at_the_saddle": "C–H 1.77 Å", "log10_prefactor": 13.0}, {"step": "Ti(CH3NCH2)(N(CH3)2)* → Ti(N(CH3)2)* + CH3NCH2*", "rev-vdW-DF2": [0.89, 1.59, -4.1, -1.2, 0.8], "r²SCAN+rVV10": [0.96, 1.82, -6.5, -3.2, -0.9], "optB88-vdW": [0.96, 1.65, -4.8, -1.8, 0.3], "RPBE": [1.04, 1.82, -6.5, -3.2, -0.9], "bonds_at_the_saddle": "Ti–N 2.77 Å", "log10_prefactor": 12.8}, {"step": "Ti(N(CH3)2)* → Ti(CH3NCH2)* + H*", "rev-vdW-DF2": [0.27, 0.58, 7.7, 8.6, 9.2], "r²SCAN+rVV10": [0.29, 0.6, 7.5, 8.4, 9.0], "optB88-vdW": [0.28, 0.64, 7.1, 8.0, 8.7], "RPBE": [0.26, 0.63, 7.2, 8.1, 8.8], "bonds_at_the_saddle": "C–H 1.53 Å", "log10_prefactor": 13.7}, {"step": "Ti(CH3NCH2)* → Ti* + CH3NCH2*", "note": "Its lowest proposed path had no saddle. Any further barrier is the height of a pose on that path over the lowest one.", "rev-vdW-DF2": [0.35, 0.7, 5.8, 7.1, 8.1], "r²SCAN+rVV10": [0.35, 0.72, 5.6, 7.0, 8.0], "optB88-vdW": [0.38, 0.69, 5.8, 7.2, 8.2], "RPBE": [0.56, 0.78, 5.0, 6.5, 7.5], "log10_prefactor": 13.3}, {"step": "N(CH3)2* + H* → HN(CH3)2*", "times": "2", "rev-vdW-DF2": [-0.23, 0.68, 5.4, 6.7, 7.6], "r²SCAN+rVV10": [-0.36, 0.65, 5.7, 6.9, 7.8], "optB88-vdW": [-0.22, 0.72, 5.0, 6.3, 7.3], "RPBE": [-0.32, 0.67, 5.5, 6.7, 7.6], "bonds_at_the_saddle": "N–H 1.51 Å", "log10_prefactor": 12.6}, {"step": "HN(CH3)2* → HN(CH3)2(g)", "times": "2", "rev-vdW-DF2": [1.69, 1.69, -0.4, 2.5, 4.5], "r²SCAN+rVV10": [1.8, 1.8, -1.6, 1.5, 3.7], "optB88-vdW": [1.75, 1.75, -1.0, 2.0, 4.1], "RPBE": [0.93, 0.93, 7.6, 9.1, 10.2], "log10_prefactor": 17.3}, {"step": "CH3NCH2* → CH3NCH2(g)", "times": "2", "rev-vdW-DF2": [2.22, 2.22, -4.5, -0.5, 2.2], "r²SCAN+rVV10": [2.39, 2.39, -6.3, -2.0, 0.9], "optB88-vdW": [2.22, 2.22, -4.5, -0.5, 2.2], "RPBE": [1.25, 1.25, 5.9, 8.0, 9.5], "log10_prefactor": 19.0}, {"step": "Ti* → Ti(s)", "reaction_energy_eV": {"rev-vdW-DF2": -0.28, "r²SCAN+rVV10": -0.21, "optB88-vdW": -0.27, "RPBE": -0.27}}, {"step": "1/2 Ti(s) + Si* → 1/2 TiSi2(s)", "times": "2", "reaction_energy_eV": {"rev-vdW-DF2": -0.21, "r²SCAN+rVV10": -0.22, "optB88-vdW": -0.13, "RPBE": -0.18}}]}, {"dose": "SiH4", "sum": "2 SiH4(g) → 4 H2(g) + 2 Si*", "steps": [{"step": "SiH4(g) → SiH4*", "times": "2", "rev-vdW-DF2": [-1.11, 0.0, 5.2, 5.1, 5.1], "r²SCAN+rVV10": [-1.18, 0.0, 5.2, 5.1, 5.1], "optB88-vdW": [-1.02, 0.0, 5.2, 5.1, 5.1], "RPBE": [-0.44, 0.0, 5.2, 5.1, 5.1]}, {"step": "SiH4* → SiH3* + H*", "times": "2", "rev-vdW-DF2": [-0.57, 0.07, 12.8, 12.9, 13.0], "r²SCAN+rVV10": [-0.65, 0.09, 12.7, 12.8, 12.9], "optB88-vdW": [-0.52, 0.09, 12.6, 12.7, 12.8], "RPBE": [-0.57, 0.06, 12.9, 13.0, 13.0], "bonds_at_the_saddle": "Si–H 2.00 Å", "log10_prefactor": 13.5}, {"step": "SiH3* → SiH2* + H*", "times": "2", "rev-vdW-DF2": [-0.07, 0.37, 9.9, 10.6, 11.0], "r²SCAN+rVV10": [-0.07, 0.4, 9.7, 10.3, 10.8], "optB88-vdW": [-0.06, 0.36, 10.0, 10.7, 11.1], "RPBE": [-0.03, 0.41, 9.5, 10.2, 10.7], "bonds_at_the_saddle": "Si–H 2.75 Å", "log10_prefactor": 13.8}, {"step": "SiH2* → SiH* + H*", "times": "2", "rev-vdW-DF2": [0.02, 0.31, 10.5, 11.0, 11.4], "r²SCAN+rVV10": [0.13, 0.35, 10.1, 10.7, 11.1], "optB88-vdW": [0.03, 0.34, 10.2, 10.7, 11.2], "RPBE": [0.09, 0.32, 10.4, 10.9, 11.3], "bonds_at_the_saddle": "Si–H 2.15 Å", "log10_prefactor": 13.7}, {"step": "SiH* → Si* + H*", "times": "2", "rev-vdW-DF2": [-0.06, 0.19, 11.5, 11.9, 12.1], "r²SCAN+rVV10": [-0.04, 0.22, 11.2, 11.6, 11.8], "optB88-vdW": [-0.04, 0.22, 11.2, 11.6, 11.8], "RPBE": [-0.04, 0.19, 11.6, 11.9, 12.1], "bonds_at_the_saddle": "Si–H 1.98 Å", "log10_prefactor": 13.5}, {"step": "2 H* → H2*", "times": "4", "rev-vdW-DF2": [0.09, 0.53, 7.7, 8.7, 9.4], "r²SCAN+rVV10": [0.08, 0.51, 8.0, 8.9, 9.5], "optB88-vdW": [0.07, 0.58, 7.2, 8.2, 9.0], "RPBE": [0.02, 0.5, 8.0, 8.9, 9.6], "bonds_at_the_saddle": "H–H 1.12 Å", "log10_prefactor": 13.3}, {"step": "H2* → H2(g)", "times": "4", "rev-vdW-DF2": [0.39, 0.39, 10.4, 10.9, 11.3], "r²SCAN+rVV10": [0.43, 0.43, 9.9, 10.5, 11.0], "optB88-vdW": [0.38, 0.38, 10.4, 11.0, 11.3], "RPBE": [0.17, 0.17, 12.7, 12.8, 12.9], "log10_prefactor": 14.3}]}]}, "competing_reactions": {"fastest_steps_of_each_reactant_and_ligand": {"Ti(N(CH3)2)4*": [{"step": "Ti(N(CH3)2)4* → Ti(N(CH3)2)3* + N(CH3)2*", "values": "as above"}, {"step": "Ti(N(CH3)2)4* + H* → Ti(N(CH3)2)3* + HN(CH3)2*", "note": "Its top isn't a converged saddle, but is held where a learned potential's was.", "rev-vdW-DF2": [-1.8, 0.84, 6.1, 7.7, 8.8], "r²SCAN+rVV10": [-1.89, 0.93, 5.2, 6.9, 8.1], "optB88-vdW": [-1.79, 0.81, 6.5, 8.0, 9.0], "RPBE": [-2.37, 0.42, 10.7, 11.4, 12.0], "log10_prefactor": 15.1}, {"step": "Ti(N(CH3)2)4* → Ti(CH3NCH2)(N(CH3)2)3* + H*", "rev-vdW-DF2": [-0.34, 0.91, 5.1, 6.5, 7.5], "r²SCAN+rVV10": [-0.29, 1.0, 4.1, 5.7, 6.8], "optB88-vdW": [-0.29, 0.99, 4.2, 5.8, 6.9], "RPBE": [-0.21, 1.08, 3.4, 5.1, 6.3], "bonds_at_the_saddle": "C–H 1.65 Å", "log10_prefactor": 14.5}, {"step": "Ti(N(CH3)2)4* → Ti(N(CH3)2)4(g)", "rev-vdW-DF2": [2.84, 2.84, -4.7, 0.3, 3.8], "r²SCAN+rVV10": [3.1, 3.1, -7.5, -2.0, 1.9], "optB88-vdW": [2.9, 2.9, -5.3, -0.2, 3.4], "RPBE": [-0.13, 0.0, 13.0, 13.1, 13.1], "log10_prefactor": 25.3}], "SiH4*": [{"step": "SiH4* → SiH3* + H*", "values": "as above"}, {"step": "SiH4* → SiH4(g)", "rev-vdW-DF2": [1.11, 1.11, 4.5, 6.4, 7.8], "r²SCAN+rVV10": [1.18, 1.18, 3.7, 5.8, 7.2], "optB88-vdW": [1.02, 1.02, 5.5, 7.2, 8.5], "RPBE": [0.44, 0.44, 11.6, 12.3, 12.8], "log10_prefactor": 16.2}], "N(CH3)2*": [{"step": "N(CH3)2* → CH3NCH2* + H*", "rev-vdW-DF2": [-0.03, 1.08, 1.3, 3.1, 4.3], "r²SCAN+rVV10": [-0.08, 1.05, 1.7, 3.4, 4.6], "optB88-vdW": [0.04, 1.2, 0.1, 2.1, 3.4], "RPBE": [0.3, 1.47, -2.8, -0.4, 1.4], "bonds_at_the_saddle": "C–H 1.64 Å", "log10_prefactor": 12.6}]}, "the_precursor_alone": {"about": "One dose and purge of the precursor on the clean face at 400 °C, in rev-vdW-DF2's simulation.", "gases_given_off_less_taken_up_per_nm2": {"H2(g)": 30, "HCN(g)": 11, "Ti(N(CH3)2)4(g)": -3.2, "HN(CH3)2(g)": 0.52, "CH3NCH2(g)": 0.22}, "left_on_each_nm2": {"C2*": 6.3, "Si*": 2.5, "N*": 0.75, "SiN(CH3)2*": 0.23}, "one_of_its_routes": "2/3 TiSi2(s) + Ti(N(CH3)2)4(g) → 1/3 Ti5Si4(s) + 4 HCN(g) + 10 H2(g) + 2 C2*", "steps": [{"step": "Ti(N(CH3)2)4(g) → Ti(N(CH3)2)4*", "values": "as above"}, {"step": "Ti(N(CH3)2)4* → Ti(N(CH3)2)3* + N(CH3)2*", "values": "as above"}, {"step": "Ti(N(CH3)2)3* → Ti(N(CH3)2)2* + N(CH3)2*", "values": "as above"}, {"step": "Ti(N(CH3)2)2* → Ti(CH3NCH2)(N(CH3)2)* + H*", "values": "as above"}, {"step": "Ti(CH3NCH2)(N(CH3)2)* → Ti(N(CH3)2)* + CH3NCH2*", "values": "as above"}, {"step": "Ti(N(CH3)2)* → Ti(CH3NCH2)* + H*", "values": "as above"}, {"step": "Ti(CH3NCH2)* → Ti* + CH3NCH2*", "values": "as above"}, {"step": "N(CH3)2* → CH3NCH2* + H*", "times": "2", "values": "as above"}, {"step": "CH3NCH2* → CH3NCH* + H*", "times": "4", "rev-vdW-DF2": [0.11, 0.6, 8.6, 9.5, 10.1], "r²SCAN+rVV10": [0.14, 0.67, 7.8, 8.9, 9.6], "optB88-vdW": [0.14, 0.66, 8.0, 9.0, 9.7], "RPBE": [0.22, 0.7, 7.5, 8.5, 9.3], "bonds_at_the_saddle": "C–H 1.68 Å", "log10_prefactor": 14.7}, {"step": "CH3NCH* → CH3NC* + H*", "times": "4", "rev-vdW-DF2": [0.45, 0.75, 7.5, 8.7, 9.5], "r²SCAN+rVV10": [0.56, 0.85, 6.4, 7.8, 8.7], "optB88-vdW": [0.44, 0.8, 7.0, 8.3, 9.2], "RPBE": [0.41, 0.71, 7.9, 9.0, 9.8], "bonds_at_the_saddle": "C–H 1.67 Å", "log10_prefactor": 15.3}, {"step": "CH3NC* → CH2NC* + H*", "times": "4", "rev-vdW-DF2": [0.5, 0.84, 4.7, 6.0, 6.9], "r²SCAN+rVV10": [0.54, 0.87, 4.4, 5.7, 6.7], "optB88-vdW": [0.49, 0.9, 4.1, 5.5, 6.5], "RPBE": [0.56, 1.02, 2.7, 4.4, 5.5], "bonds_at_the_saddle": "C–H 1.74 Å", "log10_prefactor": 13.4}, {"step": "CH2NC* → CN* + CH2*", "times": "4", "rev-vdW-DF2": [-0.79, 0.99, 2.7, 4.4, 5.7], "r²SCAN+rVV10": [-0.95, 1.01, 2.5, 4.3, 5.5], "optB88-vdW": [-0.74, 1.0, 2.6, 4.3, 5.6], "RPBE": [-0.48, 1.2, 0.5, 2.6, 4.1], "bonds_at_the_saddle": "N–C 2.00 Å", "log10_prefactor": 13.1}, {"step": "CH2* → CH* + H*", "times": "4", "rev-vdW-DF2": [0.16, 0.8, 5.6, 7.0, 7.9], "r²SCAN+rVV10": [0.13, 0.88, 4.8, 6.2, 7.3], "optB88-vdW": [0.1, 0.83, 5.3, 6.7, 7.6], "RPBE": [0.25, 0.82, 5.4, 6.7, 7.7], "bonds_at_the_saddle": "C–H 1.66 Å", "log10_prefactor": 13.9}, {"step": "CH* → C* + H*", "times": "4", "rev-vdW-DF2": [0.74, 1.53, -1.9, 0.7, 2.6], "r²SCAN+rVV10": [0.84, 1.72, -4.0, -1.0, 1.1], "optB88-vdW": [0.7, 1.61, -2.8, 0.0, 2.0], "RPBE": [0.85, 1.56, -2.3, 0.4, 2.3], "bonds_at_the_saddle": "C–H 1.71 Å", "log10_prefactor": 14.2}, {"step": "CN* + H* → HCN*", "times": "4", "rev-vdW-DF2": [-0.13, 0.58, 7.3, 8.4, 9.2], "r²SCAN+rVV10": [-0.14, 0.62, 6.9, 8.1, 8.9], "optB88-vdW": [-0.24, 0.59, 7.3, 8.4, 9.2], "RPBE": [-0.23, 0.44, 8.8, 9.6, 10.2], "bonds_at_the_saddle": "C–H 1.54 Å", "log10_prefactor": 13.5}, {"step": "HCN* → HCN(g)", "times": "4", "rev-vdW-DF2": [2.09, 2.09, -4.6, -0.8, 1.8], "r²SCAN+rVV10": [2.2, 2.2, -5.7, -1.8, 1.0], "optB88-vdW": [2.12, 2.12, -4.9, -1.0, 1.6], "RPBE": [1.32, 1.32, 3.7, 6.0, 7.6], "log10_prefactor": 17.6}, {"step": "2 C* → C2*", "times": "2", "rev-vdW-DF2": [-0.7, 0.98, 2.5, 4.3, 5.5], "r²SCAN+rVV10": [-0.61, 1.2, 0.1, 2.3, 3.9], "optB88-vdW": [-0.44, 1.04, 1.8, 3.7, 5.0], "RPBE": [-0.84, 0.9, 3.3, 5.0, 6.1], "bonds_at_the_saddle": "C–C 2.20 Å", "log10_prefactor": 12.9}, {"step": "2 H* → H2*", "times": "10", "values": "as above"}, {"step": "H2* → H2(g)", "times": "10", "values": "as above"}, {"step": "Ti* → Ti(s)", "values": "as above"}, {"step": "5/6 TiSi2(s) → 1/6 Ti5Si4(s) + Si*", "times": "2", "reaction_energy_eV": {"rev-vdW-DF2": -0.44, "r²SCAN+rVV10": -0.5, "optB88-vdW": -0.53, "RPBE": -0.46}}, {"step": "1/2 Ti(s) + Si* → 1/2 TiSi2(s)", "times": "2", "values": "as above"}]}, "by_thermodynamics": {"about": "Each reactant's most favourable overall reaction by itself or with the film, whatever its rate, among the calculated solids and this network's gases, by rev-vdW-DF2's free energy at 300 °C.", "Ti(N(CH3)2)4": {"reaction": "11/3 TiSi2(s) + Ti(N(CH3)2)4(g) → 22/3 SiC(s) + 2/3 TiC(s) + 4 TiN(s) + 12 H2(g)", "electronic energy, and free energy at 200, 300 and 400 °C with each gas at 1 bar, in eV": {"rev-vdW-DF2": [-8.92, -16.74, -17.83, -18.94], "r²SCAN+rVV10": [-9.59, -17.41, -18.49, -19.6], "optB88-vdW": [-10.24, -18.06, -19.14, -20.25], "RPBE": [-4.33, -12.15, -13.23, -14.34]}, "agreement": "The functionals agree on the sign at 300 °C, where they differ by up to 5.91 eV, or 34% of its mean size."}, "SiH4": {"reaction": "SiH4(g) → Si(s) + 2 H2(g)", "electronic energy, and free energy at 200, 300 and 400 °C with each gas at 1 bar, in eV": {"rev-vdW-DF2": [-0.24, -0.74, -0.84, -0.94], "r²SCAN+rVV10": [-0.18, -0.69, -0.78, -0.88], "optB88-vdW": [-0.2, -0.7, -0.8, -0.9], "RPBE": [0.0, -0.51, -0.6, -0.7]}, "agreement": "The functionals agree on the sign at 300 °C, where they differ by up to 0.24 eV, or 32% of its mean size."}}, "decomposition_in_the_gas": {"method": "Single points in Gaussian bases in our DFT code, on PBE0-D3(BJ) structures, for the single steps that a search with the learned potential OrbMol-v2 found likeliest. Saddles have transition-state theory's rates, and bonds that break without one a ceiling, from rejoining at every collision. The rates are for 10 Pa of the vapour in 100 Pa of N2, and are forward ones alone, so less is lost where the products rejoin. Surfaces, chains and routes of several steps aren't counted, and can be far faster. Against 5 measured rates of silanes' and aluminium alkyls' eliminations at high pressure, the rates were off by a mean factor of 18.1 in ωB97M-V, 19.8 in PBE0-D3(BJ) and 86.0 in r²SCAN-D4. As free-energy barriers, in ωB97M-V, 8 differences between them of over 0.2 eV (0.68 on average) were 29% off, and 100% had the right sign. So ωB97M-V missed our pass mark (tenfold, with differences under 50% off and 85% right in sign). No transition metal's rate was checked, nor the slowing at low pressure. These rates aren't in the simulation.", "Ti(N(CH3)2)4": {"fastest_at_400_°C": "Ti(N(CH3)2)4 → Ti(CH3NCH2)(N(CH3)2)2 + HN(CH3)2", "log10 of the calculated channels' forward rate per second at 200, 300 and 400 °C": {"ωB97M-V": [-4.0, -1.0, 1.2], "PBE0-D3(BJ)": [-3.4, 0.4, 2.3], "r²SCAN-D4": [-4.3, -0.2, 2.1], "ωB97M(2)": [-3.9, -0.7, 1.4], "CCSD(T)": [-4.5, -0.7, 1.4]}}, "SiH4": {"fastest_at_400_°C": "SiH4 → SiH2 + H2", "doubts": ["This molecule is one of the check's. At 837 °C and high pressure, ωB97M-V's rate for single molecules is 7.4 times too slow."], "log10 of the calculated channels' forward rate per second at 200, 300 and 400 °C": {"ωB97M-V": [-13.9, -9.4, -6.3], "PBE0-D3(BJ)": [-14.8, -10.2, -6.9], "r²SCAN-D4": [-15.2, -10.5, -7.2], "ωB97M(2)": [-14.9, -10.2, -7.0], "CCSD(T)": [-14.4, -9.8, -6.7]}}}}, "simulated_growth": {"about": "Simulated every 25 °C. Growth is the metal's atoms a nm² in the last cycle, and counts from 0.15. It's unlimited, as in chemical vapour deposition, if it's over 30 or if a dose of the precursor by itself still deposits over a quarter as much after 200 to 1,900 s of it, on the shared steps, which lack any traps or routes that this cycle's add. That deposit may then still be changing, by tenfold or more. What one reactant deposits otherwise is named at about that share, and etching is a net loss of the metal. Such rates assume an endless supply of gas. Self-limited growth needn't be saturated, since the cycle may clear the residues that stop a reactant by itself. A window is where growth is self-limited, the metal's share of the deposit is within 9 at.% of the film's, the precursor doesn't go on depositing with its residues, and no foreign solid is named. One is named only if it's favoured at the end of every dose (in unlimited growth, of the precursor's), among the elements and the incomplete set of compounds, nearly all binary, that were calculated. The face also has to hold over one atom a nm² of each of its foreign elements, even if only in whole ligands, so a solid may be favoured within a window too. Of several, the one that gains most for each of its atoms is named, though another may be more stable. All four functionals put every checked deposition from a halide, a carbonyl or RuO4 too far uphill, by about half of its enthalpy's mean size, so a lack of growth, or etching, may be false even where they agree.", "doubt": "The precursor's carbon has no sink in the model's main runs, so any that stays shuts the face, and limits the growth by assumption. A lack of deposition by the precursor alone, or a window's upper end, is therefore no sign that it's stable. In the other limit, if its carbon can also become graphite with no barrier, which may be too easy, the precursor alone first goes on depositing at 375 °C in rev-vdW-DF2. Only bare C atoms and chains become graphite, so any other fragments can jam the face, and delay that by over 100 K. Near or below the simulated amounts of Si*, DFT's layers rebuild the face or react, so their saturation is unsure, and a real face may go on reacting.", "rev-vdW-DF2": {"outcomes": {"50 to 650 °C": "no growth of TiSi2, with solid SiC favoured"}, "°C": [100, 150, 200, 250, 300, 350, 400], "Ti in a cycle": [0, 0, 0, 0.0078, 0, 0, 0], "Si in a cycle": [0, 0, 0, 0.016, 0, 0, 0], "Ti from the precursor alone, with no sink for its carbon": [0, 0, 0, 0.025, 0, 0, 0], "Ti from the precursor alone, if its residues can form solids, and its carbon graphite, with no barrier": [0, 0, 0, 0.028, 0.0065, 0.0081, 30], "still_changing_in_the_last_cycle": "250 °C", "C left in broken ligands by its first dose": [3.7, 11, 11, 11, 11, 13, 13], "at_400_°C_where_the_cycles_give_no_growth": {"left_on_each_nm2": {"Si*": 16, "C2*": 6.7, "N*": 0.93}, "most_limiting_step": "None was found within a few cycles, but making CH3NCH2* → CH3NCH2(g) ten times faster both ways helps later. Over the last 20 of 200 more cycles the mean growth is 0.00062 with that haste, and 0.00033 without. No other step was followed so long."}}, "r²SCAN+rVV10": {"outcomes": {"50 to 650 °C": "no growth of TiSi2, with solid SiC favoured"}, "°C": [100, 150, 200, 250, 300, 350, 400], "Ti in a cycle": [0, 0, 0, 0, 0.013, 0, 0], "Si in a cycle": [0, 0, 0, 0, 0.027, 0, 0], "Ti from the precursor alone, with no sink for its carbon": [0, 0, 0, 0, 0.0078, 0.0085, 0], "Ti from the precursor alone, if its residues can form solids, and its carbon graphite, with no barrier": [0, 0, 0, 0, 0.0089, 0.013, 0], "still_changing_in_the_last_cycle": "300 to 325 °C", "C left in broken ligands by its first dose": [3.4, 4.2, 11, 11, 11, 11, 11], "at_400_°C_where_the_cycles_give_no_growth": {"left_on_each_nm2": {"Si*": 16, "C2*": 6.2, "N*": 3.3}, "most_limiting_step": "The face is still slowly filling with C and N, of which the doses remove less than they bring."}}, "optB88-vdW": {"outcomes": {"50 to 650 °C": "no growth of TiSi2, with solid SiC favoured"}, "°C": [100, 150, 200, 250, 300, 350, 400], "Ti in a cycle": [0, 0, 0, 0.014, 0, 0, 0], "Si in a cycle": [0, 0, 0, 0.028, 0.0068, 0, 0], "Ti from the precursor alone, with no sink for its carbon": [0, 0, 0, 0, 0.027, 0, 0], "Ti from the precursor alone, if its residues can form solids, and its carbon graphite, with no barrier": [0, 0, 0, 0.007, 0.02, 0.0053, 11], "still_changing_in_the_last_cycle": "275 and 550 to 600 °C", "earlier_cycles_that_did_grow_where_the_last_doesn't,_if_ten_or_more": {"300 °C": 10}, "C left in broken ligands by its first dose": [4.3, 11, 11, 11, 11, 11, 14], "at_400_°C_where_the_cycles_give_no_growth": {"left_on_each_nm2": {"Si*": 15, "C2*": 7.1, "N*": 1.1}, "most_limiting_step": "None was found within a few cycles, but making CH3NCH2* → CH3NCH2(g) ten times faster both ways helps later. Over the last 20 of 200 more cycles the mean growth is 0.0019 with that haste, and 0.00099 without. No other step was followed so long."}}, "RPBE": {"outcomes": {"50 to 650 °C": "no growth of TiSi2"}, "°C": [100, 150, 200, 250, 300, 350, 400], "Ti in a cycle": [0, 0, 0, 0, 0, 0, 0], "Si in a cycle": [0, 0, 0, 0, 0, 0, 0], "Ti from the precursor alone, with no sink for its carbon": [0, 0, 0, 0, 0, 0, 0], "Ti from the precursor alone, if its residues can form solids, and its carbon graphite, with no barrier": [0, 0, 0, 0, 0, 0, 0], "C left in broken ligands by its first dose": [0, 0, 0, 0, 0, 0, 0], "at_400_°C_where_the_cycles_give_no_growth": {"left_on_each_nm2": {"Si*": 14}}}, "rev-vdW-DF2, if every adsorbate crowds every other": {"50 to 125 °C": "no growth of TiSi2", "150 °C": "no growth of TiSi2, with solid Si3N4 favoured", "175 to 250 °C": "no growth of TiSi2, with solid SiC favoured", "275 to 300 °C": "no growth of TiSi2", "325 to 350 °C": "no growth of TiSi2, with solid Si3N4 favoured", "375 to 650 °C": "no growth of TiSi2"}}, "one_simulated_cycle": {"about": "Cycle 100 of rev-vdW-DF2's simulation at 400 °C, on each nm². Only the largest amounts are given.", "doses": [{"dose": "Ti(N(CH3)2)4", "gases_given_off_less_taken_up": {}, "left_after_its_purge": {"Si*": 16, "C2*": 6.7, "N*": 0.93}, "change_in_solids": {}}, {"dose": "SiH4", "gases_given_off_less_taken_up": {"H2(g)": 0.0057}, "left_after_its_purge": {"Si*": 16, "C2*": 6.7, "N*": 0.93}, "change_in_solids": {}}]}, "simulated_window_up_to_400_°C": {"rev-vdW-DF2": "none", "r²SCAN+rVV10": "none", "optB88-vdW": "none", "RPBE": "none", "agreement": "No functional has one.", "rev-vdW-DF2, if every adsorbate crowds every other": "none"}}